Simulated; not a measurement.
{"formula": "YbCrTeO6", "space_group": "P-31c", "property": "a calculation that gave no result", "of": {"calculation": "the dielectric response"}, "method": {"name": "the dielectric response, for the crystal as relaxed in r²SCAN+U (U = 1 eV on Cr)", "program": "dft"}, "notes": ["Perturbation theory here doesn't take r²SCAN+U with spin. So this calculation moves atoms for the vibrations and the Born charges, and takes the electronic permittivity from HSE06, or failing that from PBEsol. It also repeats the whole in PBEsol, for comparison.", "The remaining notes are on the crystal's structure and ground state.", "r²SCAN binds trivalent Yb too weakly, by about 0.6 eV for each Yb atom beyond its usual error, and divalent YbCl₂ by 0.4, in our tests against measurement. It also puts Yb's filled 4f levels too high, which narrows the gap of a compound of divalent Yb or closes it.", "Beside the open 4f shell of trivalent Ce, Eu or Yb, the gap in r²SCAN+U usually opens at the 4f levels, and was 4 to 8 times too narrow in our tests on five oxides.", "r²SCAN+U can choose the wrong magnetic order, or give one to a crystal that really has none."], "caution": "The crystal's structure or ground state is in some doubt; see the notes after the results.", "structure": {"cell": {"a": 5.104, "c": 9.589}, "sites": [["Yb", "2b", 0, 0, 0], ["Cr", "2c", "1/3", "2/3", 0.25], ["Te", "2d", "2/3", "1/3", 0.25], ["O", "12i", -0.0079, 0.3554, 0.139]], "relaxed_in": "r²SCAN+U (U = 1 eV on Cr)", "starting_structure": "a calculated one from the Open Quantum Materials Database"}, "ground_state": {"method": "r²SCAN+U", "program": "dft", "energy_above_hull_meV_per_atom": 0, "magnetic_order": "antiferromagnetic", "kind_of_order_is_decided_in_this_method": false}, "notes_on_the_results": {"notes": ["The electrons did not reach self-consistency.", "The remaining notes are on the crystal's structure and ground state.", "The magnetic order is undecided, since the states that were compared may fill their orbitals differently.", "The ground state's band edges weren't searched for again with spin–orbit coupling, so its gap with that may be too wide."]}, "run_times": {"this_calculation": ["r²SCAN+U single point with Berry-phase polarisation, with its SCF unconverged, 2 runs (36 atoms, 160 k-points, spin-polarised): 5.2 to 9.6 min each on 32 vCPUs (AMD EPYC)."]}}